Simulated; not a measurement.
{"formula": "NaInTe2", "space_group": "I4/mcm", "property": "relaxed structure and ground state", "method": {"name": "revPBE", "program": "dft", "in_general": "The crystal is relaxed with density functional theory in a plane-wave PAW code, using revPBE, a GGA functional, with spin. DFT starts from a learned potential's guess (PET-MAD or PET-OMat) where that lies near the starting structure, and from the starting structure too where the guess goes far. A few collinear magnetic orders are tried wherever a moment survives, and the relaxation keeps the starting symmetry unless such an order lowers it. All this is at 0 K, for perfectly ordered crystals, without zero-point energy, spin–orbit coupling, a Hubbard U or long-range dispersion forces.", "caveats": ["Spin–orbit coupling, which is left out, may narrow this gap. In our tests on 257 tellurides, pooled over methods from PBE and r²SCAN to hybrids and G₀W₀, it took 0.2 eV off the gap in the median, and up to 0.6."]}, "structure": {"cell": {"a": 8.576, "c": 7.369}, "sites": [["Na", "4a", 0, 0, 0.25], ["In", "4b", 0, 0.5, 0.25], ["Te", "8h", 0.1814, 0.6814, 0]], "relaxed_in": "revPBE", "starting_structure": "a measured one from the Crystallography Open Database", "before_relaxation": {"space_group": "I4/mcm", "cell": {"a": 8.33, "c": 7.27}, "sites": [["Na", "4a", 0, 0, 0.25], ["In", "4b", 0, 0.5, 0.25], ["Te", "8h", 0.18, 0.68, 0]]}}, "values": {"volume_Å3_per_atom": 33.88, "density_g_per_cm3": 4.82, "formation_energy_eV_per_atom": -0.595, "band_gap_eV": 0.73, "least_direct_gap_eV": 0.84, "magnetic_order": "none"}, "measured": ["Measured at an unlisted temperature: a = 8.330 Å and c = 7.270 Å (Zeitschrift für Naturforschung B 27, 1308, 1972; COD 7222839). The relaxed volume is 7.4% larger. In the measured cell, the relaxed fractional coordinates put every atom within 0.02 Å of its measured place."], "notes_on_the_results": {"notes": ["Relaxed NaInTe₂: space group I4/mcm, 8 atoms in the primitive cell, 33.88 Å³ per atom, 4.82 g/cm³", "Neighbours: Na has 8 Te at 3.64 Å. In has 4 Te at 2.87 Å [InTe₄ tetrahedron, angles 100 to 114°]. Te has 2 In at 2.87 Å (80° apart) and 4 Na at 3.64 Å. The shortest Na–Na distance is 3.68 Å and In–In 3.68 Å.", "Formation energy: −0.595 eV per atom, from bcc Na (space group Im-3m), tetragonal In (space group I4/mmm) and trigonal Te (space group P3_121).", "Magnetism: no moments survive from a start with parallel spins.", "Band gap (revPBE): 0.73 eV, indirect, from a point near k = (0.21, 0.21, 0) to the zone-boundary point k = (1, 0, 0). The least direct gap is 0.84 eV, at the zone-boundary point k = (1, 0, 0). Spin–orbit coupling, which is left out, may narrow this gap. In our tests on 257 tellurides, pooled over methods from PBE and r²SCAN to hybrids and G₀W₀, it took 0.2 eV off the gap in the median, and up to 0.6. Here k is in the reciprocal axes of the conventional cell."]}, "run_times": {"this_calculation": ["revPBE single point (8 atoms, 32 k-points, spin-polarised): 8 s on 4 vCPUs (AMD EPYC).", "revPBE relaxation, 2 runs (8 atoms): 7 s (72 k-points, 6 steps) and 10 s (144 k-points, 4 steps) on 4 vCPUs (AMD EPYC).", "revPBE single point with band energies, 2 runs (8 atoms, 5×5×5 k-mesh): 5 s (bands at 11 k-points) and 9 s (bands at 60 k-points) on 4 vCPUs (AMD EPYC).", "Together these used 2.6 vCPU-minutes."]}}